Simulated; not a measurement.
{"formula": "TbYAg2Se4", "space_group": "Cmm2", "property": "refractive index and optical absorption", "method": {"name": "r²SCAN by independent particles, moved to HSE06's gap, without excitons, local fields, phonons or spin–orbit coupling", "program": "our DFT code", "known_error": "We have no test with 4f electrons held in the core, and in our tests on 54 other crystals with direct gaps over 1.2 eV, it missed the refractive index measured below the gap by 3% on average."}, "notes": ["The 4f electrons of Tb are held in the core, so every transition from or to them is missing, and the real crystal can absorb light below these onsets.", "The onsets share the error of HSE06's gap. In our tests on 80 compounds of Cu or Ag, HSE06 missed the measured gap by 0.35 eV on average, and was usually too narrow.", "The remaining notes are on the crystal's structure and ground state.", "Tb is calculated as trivalent, with its 4f electrons held in the core, so their moment and levels are left out. Its PAW file is pslibrary's, regenerated with an added f projector that was set by agreement with VASP.", "r²SCAN puts Cu's and Ag's filled d levels too high, so such a compound's gap is typically 0.6 to 1.1 eV too narrow, and can close."], "caution": "Some of these results are doubtful; see the notes after them.", "structure": {"cell": {"a": 9.593, "b": 9.588, "c": 4.288}, "sites": [["Ag", "4c", 0.25, 0.25, 0], ["Tb", "2a", 0, 0, 0.2134], ["Y", "2b", 0, 0.5, 0.7821], ["Se", "4d", 0.2021, 0, 0.7225], ["Se", "4e", 0, 0.2987, 0.2745]], "relaxed_in": "r²SCAN", "starting_structure": "a calculated one from the Open Quantum Materials Database"}, "values": {"refractive_index_at_long_wavelengths": 2.74, "electronic_permittivity": 7.5, "refractive_index_at_589_nm": 3.06, "refractive_index_at_589_nm_by_polarisation": {"along a": 3.07, "along b": 3.07, "along c": 3.03}, "birefringence_at_long_wavelengths": 0.08, "birefringence_at_589_nm": 0.044, "abbe_number": null, "onset_of_direct_absorption_at_1_per_μm_eV": 2.32, "onset_above_band_gap_eV": 0.5, "onset_of_direct_absorption_at_10_per_μm_eV": 3.02, "direct_absorption_at_589_nm_per_μm": 0.0074, "efficiency_of_an_ideal_solar_cell_0.5_μm_thick_by_direct_absorption_percent": 11.7}, "ground_state": {"method": "r²SCAN", "program": "our DFT code", "energy_above_hull_meV_per_atom": 0, "magnetic_order_without_4f_moments": "none"}, "notes_on_the_results": {"notes": ["Every transition is moved up by 0.46 eV, which makes the least direct gap 1.82 eV, as in HSE06. That is also its band gap.", "The transition across r²SCAN's least direct gap, at Γ, is forbidden or nearly so: its Kane energy 2|p|²/m is under 0.01 eV. The first transition at that point whose mean Kane energy is 1 eV or more lies 0.51 eV higher.", "Direct absorption that is under 1 per μm, but can still matter in a thick piece, begins at the least direct gap of 1.82 eV.", "Some polarisation reaches 1 per μm at 2.29 eV, and at 2.47 eV all of them do, a spread of 0.18 eV. By axis, it is first reached at 2.47 eV along a, 2.46 eV along b and 2.29 eV along c.", "Up to 9 eV, the mean ε₂, smoothed by 0.1 eV, has peaks of 11 at 4.0 eV and 7.7 at 7.5 eV.", "Light of 589 nm lies above the direct gap, so the index there is the real part of a complex one, which we haven't tested and which can change fast with the wavelength. The mean index rises by 0.3181 from 656 to 486 nm, for an Abbe number of 6.5, which doesn't count, since the crystal absorbs at or near those wavelengths.", "Sunlight (AM1.5G) offers 19.1 mA/cm² above the band gap of 1.82 eV, of which a film 500 nm thick on a mirror, with no reflection at its front, absorbs 8.5. With only the radiative loss of a perfect absorber with that gap, a film's efficiency would be 11.7%."]}, "run_times": {"this_property": ["Our DFT code, HSE06 single point with band energies (8 atoms, 105 k-points, bands at 3 k-points): 88 s on 16 vCPUs (AMD EPYC).", "Our DFT code, r²SCAN single point with independent-particle optics (8 atoms, 80 k-points, 20-point k-mesh for the optics, 109 bands, k·p interpolation between the k-points): 68 s on 4 vCPUs (Intel Xeon).", "Our DFT code, r²SCAN single point with independent-particle optics (8 atoms, 80 k-points, 1 k-point for the optics, 23 empty bands): 42 s on 4 vCPUs (Intel Xeon).", "Together these used 31 vCPU-minutes."]}}